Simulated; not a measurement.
{"formula": "CeRh3", "space_group": "Pm-3m", "property": "relaxed structure and ground state", "method": {"name": "PBE0", "program": "dft", "in_general": "The crystal is relaxed with density functional theory in a plane-wave PAW code, using PBE0, a hybrid functional with a quarter of exact exchange, with spin. DFT starts from a learned potential's guess (PET-MAD or PET-OMat) where that lies near the starting structure, and from the starting structure too where the guess goes far. A few collinear magnetic orders are tried wherever a moment survives, and the relaxation keeps the starting symmetry unless such an order lowers it. All this is at 0 K, for perfectly ordered crystals, without zero-point energy, spin–orbit coupling, a Hubbard U or long-range dispersion forces. Here r²SCAN relaxes each crystal first and searches its magnetic orders. PBE0 then relaxes it again on a coarser k-mesh, and its energy is corrected to the usual mesh by the change that r²SCAN shows between the two. In HSE06, where we tested it, that leaves an error of about 2 meV per atom in an insulator, and up to 20 in a metal. Where both functionals give a crystal no moments and a gap of over 0.15 eV, and r²SCAN shows that the coarser mesh displaces its structure, that is corrected in the same way.", "caveats": ["Elemental Ce has several states of the f electrons in PBE0, and we haven't checked that the lowest is found. So a formation energy is less sure than usual."]}, "notes": ["Ce's 4f electrons are in the valence. Functionals often place such levels poorly, and we haven't tested PBE0 on them.", "PBE0 began from r²SCAN's result, and ran on a coarser k-mesh. Its energy is corrected to the usual mesh by the change that r²SCAN shows between the two, which in a metal leaves it uncertain by 5 to 20 meV per atom.", "Elemental Ce has several states of the f electrons in PBE0, and we haven't checked that the lowest is found. So a formation energy is less sure than usual."], "values": {"volume_Å3_per_atom": 16.09, "density_g_per_cm3": 11.58, "formation_energy_eV_per_atom": -0.727, "band_gap_eV": 0.0, "magnetic_order": "none"}, "structure": {"cell": {"a": 4.008}, "sites": [["Ce", "1a", 0, 0, 0], ["Rh", "3c", 0, 0.5, 0.5]], "relaxed_in": "PBE0", "starting_structure": "a measured one from the Crystallography Open Database", "before_relaxation": {"space_group": "Pm-3m", "cell": {"a": 4.023}, "sites": [["Ce", "1a", 0, 0, 0], ["Rh", "3c", 0, 0.5, 0.5]]}}, "measured": ["Measured at an unlisted temperature: a = 4.023 Å (Harris et al., Journal of the Less-Common Metals 29, 299, 1972; COD 1524497). The relaxed volume is 1.1% smaller."], "notes_on_the_results": {"notes": ["Relaxed CeRh₃: space group Pm-3m, 4 atoms in the primitive cell, 16.09 Å³ per atom, 11.58 g/cm³", "Neighbours: Ce has 12 Rh at 2.83 Å [cuboctahedron]. Rh has 4 Ce at 2.83 Å and 8 Rh at 2.83 Å [cuboctahedron].", "Formation energy: −0.727 eV per atom, from double hcp Ce (space group P6_3/mmc, ferromagnetic in the lowest state that our search found in PBE0; PBE0 puts this form 16 meV per atom lower than fcc Ce) and fcc Rh (space group Fm-3m).", "Magnetism: no moments. No lower state with moments came from a search in r²SCAN, or from a start with high spins in PBE0.", "r²SCAN had relaxed the crystal to 16.38 Å³ per atom.", "Band gap (PBE0): none, so it is a metal."]}, "run_times": {"this_calculation": ["r²SCAN single point, 12 runs: from 8 s (4 atoms, 500 k-points, light settings) to 79 s (8 atoms, 216 k-points, spin-polarised, light settings) on 4 vCPUs (Intel Xeon), summing to 6.5 min.", "r²SCAN relaxation, 3 runs (4 atoms): from 54 s (3,456 k-points, 2 steps) to 70 s (9×9×9 k-mesh, spin-polarised, 4 steps) on 4 vCPUs (Intel Xeon), summing to 3.2 min.", "PBE0 single point, 3 runs (4 atoms, 500 k-points): from 35 s to 3.6 min (spin-polarised) on 16 vCPUs (AMD EPYC), summing to 5.3 min.", "PBEsol+U single point (4 atoms, 54 k-points, spin-polarised): 5 s on 4 vCPUs (Intel Xeon).", "PBE0 relaxation (4 atoms, 500 k-points, 5 steps): 81 s on 16 vCPUs (AMD EPYC).", "Together these used 2.4 vCPU-hours."]}}